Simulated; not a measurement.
{"material": "amorphous SiO₂/largely crystalline HfO₂ with an oxide layer of 75% Ba and 25% W", "family": "dipole layers between amorphous silica and largely crystalline hafnia", "design": {"dopant": "W", "codopant": "Ba", "share": 75}, "added_cations_1e14_per_cm2": {"Ba": 5.44, "W": 1.81}, "method": "Learned potentials made this structure. NEP89 quenched the two films, and PET-MAD relaxed them, and then, with every mass set to 25 u, melted the middle of the stack at 5000 K, held it at 3200 K for 4.5 ps, cooled it to 1400 K in 9 ps and then to 100 K, and relaxed it. r²SCAN at 500 eV (PAW, Γ point, dipole correction) then relaxed it for up to 12 steps, towards 0.12 eV/Å. Atoms tagged 0 stayed where the potentials put them, and those tagged 2 moved as one body. The undoped stacks' and crystalline oxides' values were calculated beforehand in the DFT code, with the same PAW files. A threshold shift is the vacuum step of a blank, which is the same stack with a layer of HfO₂, less this stack's.", "check_against_measurements": "This method missed its check: for six elements, differences between mean shifts were 0.32 V off, where 0.25 was allowed and predicting no change gives 0.44. That supports a large change's direction, and not its size. The other quantities are unchecked. No measured shift was compared for Ba. No measured shift was compared for W.", "limits": "There is no silicon channel, gate metal or fixed charge, and the layer was put at the interface by hand. The potentials have no explicit long-range electrostatics. PET-MAD's energies favour large dipoles more than r²SCAN's do, so it probably exaggerates differences between layers. The slab's free faces can set its gap. The melt's height is fixed by an assumed volume for each oxide, which the added thickness mostly repeats.", "note": "This is one small glass. Its step scatters from glass to glass by 0.6 to 1.2 V, depending on the layer, so only the mean of many is a prediction. A state's shares are as the DFT code divides it among the atoms, and another division would give other shares.", "zero_of_the_shifts": "The blank only adds HfO₂ to HfO₂, which should shift nothing, yet its vacuum step lies 0.26 ± 0.05 V from that of the stack with no layer, for an unknown cause. So the zero of these shifts is unsure by about that much, and those from the blank were mostly more negative than the measured ones.", "threshold_shift_of_all_cells_V": {"mean": -1.109, "standard_error": 0.077, "cells": 126, "mean_from_the_stack_with_no_layer": -0.844}, "r2SCAN": {"vacuum_step_hafnia_less_silica_eV": -0.48, "slab_gap_eV": 3.462, "highest_filled_state_shares": {"Si": 0.03, "O": 0.95, "Hf": 0.02, "Ba": 0.01, "W": 0.0}, "lowest_empty_state_shares": {"Si": 0.01, "O": 0.43, "Hf": 0.03, "Ba": 0.01, "W": 0.52}, "threshold_shift_V": -1.0, "largest_force_left_eV_per_angstrom": 0.089, "dopants": {"Ba": {"effective_coordination_number": 6.09, "oxygen_bond_angstrom": 2.718, "share_of_its_oxygens_on_Si": 0.5, "share_of_its_oxygens_on_Hf": 0.5}, "W": {"effective_coordination_number": 3.94, "oxygen_bond_angstrom": 1.79, "share_of_its_oxygens_on_Si": 0.25, "share_of_its_oxygens_on_Hf": 0.12}}, "Si_O_Si_bridges": 40, "oxygens_on_one_Si": 16, "O_O_bonds": 0}, "structure_from_the_learned_potentials": {"cell_angstrom": [10.5, 10.5, 30.0], "elements": "Si O Si O O O O O O Si O O Si O O O Si O O O Si O O O Si O O O O O Si O Si Si Si Si Si Si O O O O O Si Si O O O Si O O Si O Si Si O O Si O Si O O O O Si O O O O O Si O O Hf O O O O O O O O Hf Hf O Hf O O Hf O O O O O O O O O Hf Hf Hf Hf Hf Hf Hf O Hf O O O O O Hf Hf Hf Hf O O O Hf O O O Hf O O O Hf O O O O O Hf Hf O O O O Hf O Hf O O Ba O O O O Ba O W Ba O O W O O Ba O Ba O Ba O", "tags": "00101001100001000111111100000101000011100011011011010110011001000110111021122122111211212121211222121211122111121121221122221122221212211212122111111111111111111111", "positions_angstrom": [[4.132, 8.754, 5.958], [2.688, 8.373, 5.256], [8.794, 2.527, 14.2], [7.721, 10.191, 6.319], [7.242, 6.988, 12.395], [3.812, 10.216, 6.566], [1.936, 1.716, 6.076], [0.469, 4.328, 11.624], [2.903, 0.38, 10.829], [5.612, 3.394, 6.67], [0.353, 2.418, 8.166], [10.269, 0.332, 6.672], [8.254, 7.881, 8.493], [9.233, 2.734, 10.351], [8.756, 3.938, 7.928], [3.432, 5.638, 8.376], [9.342, 2.672, 8.759], [10.361, 2.446, 14.58], [8.255, 5.119, 10.853], [6.698, 3.067, 10.772], [8.403, 6.64, 11.391], [8.241, 1.006, 14.024], [3.754, 9.903, 18.318], [1.349, 6.279, 9.96], [0.407, 1.832, 6.628], [3.043, 1.366, 8.345], [9.001, 9.326, 8.476], [4.945, 4.82, 6.246], [0.233, 7.231, 5.577], [9.252, 0.772, 16.794], [9.237, 6.753, 6.016], [3.383, 7.879, 9.91], [8.638, 3.799, 6.301], [2.546, 6.866, 9.001], [3.883, 5.871, 6.821], [1.753, 7.31, 6.103], [0.824, 5.822, 11.429], [4.397, 5.782, 16.196], [4.018, 2.864, 10.3], [9.83, 2.774, 5.8], [2.514, 5.866, 5.926], [5.71, 3.415, 8.274], [1.508, 6.133, 14.992], [1.499, 5.547, 16.551], [7.04, 8.724, 6.1], [9.325, 9.269, 15.041], [2.111, 6.179, 12.522], [8.46, 1.379, 8.281], [5.557, 2.698, 9.724], [8.439, 3.292, 12.803], [4.424, 7.41, 6.846], [9.86, 9.792, 16.538], [5.634, 8.903, 5.296], [9.019, 10.109, 13.636], [8.157, 3.591, 11.263], [9.16, 6.843, 7.639], [8.917, 5.226, 5.588], [2.581, 5.499, 13.94], [7.984, 7.5, 10.008], [3.354, 1.25, 6.777], [6.888, 8.104, 7.621], [8.718, 3.04, 18.35], [7.098, 3.296, 6.004], [4.581, 2.198, 6.265], [8.854, 0.055, 7.431], [1.128, 6.648, 17.64], [0.27, 4.522, 16.503], [1.863, 7.658, 7.723], [5.588, 4.916, 16.913], [10.014, 6.838, 11.754], [3.672, 1.297, 9.827], [8.114, 7.74, 5.353], [8.992, 1.492, 24.69], [6.391, 4.873, 18.749], [4.898, 8.781, 20.55], [6.183, 1.49, 24.74], [8.993, 4.994, 24.688], [9.439, 8.751, 17.653], [1.253, 3.241, 22.928], [3.749, 8.491, 24.691], [7.727, 8.523, 21.046], [0.716, 4.436, 19.483], [4.961, 8.286, 18.309], [10.288, 10.239, 24.317], [7.69, 1.224, 21.026], [1.442, 2.606, 19.621], [3.744, 1.497, 24.686], [3.407, 2.989, 19.128], [7.621, 1.492, 23.217], [6.382, 2.99, 19.477], [3.784, 6.74, 22.731], [10.24, 1.985, 20.467], [8.999, 8.493, 24.69], [7.925, 4.87, 21.025], [1.01, 9.927, 16.372], [3.74, 4.995, 24.692], [6.182, 4.99, 24.741], [3.778, 3.248, 22.731], [8.383, 6.698, 20.335], [5.038, 6.741, 24.317], [2.27, 0.468, 17.388], [2.372, 4.992, 23.215], [4.551, 2.891, 20.638], [1.422, 6.256, 19.62], [4.326, 6.627, 20.771], [6.504, 3.242, 22.927], [10.29, 6.741, 24.312], [4.862, 8.382, 12.922], [10.254, 7.151, 20.198], [6.492, 9.696, 18.531], [5.231, 2.518, 14.226], [9.03, 3.24, 22.733], [8.519, 2.935, 20.317], [3.271, 10.2, 20.491], [7.62, 4.992, 23.216], [6.517, 10.107, 20.44], [9.032, 10.24, 22.733], [0.934, 4.992, 24.738], [6.085, 9.653, 15.047], [9.867, 2.75, 16.742], [0.933, 1.49, 24.744], [6.19, 8.493, 24.742], [6.507, 10.24, 22.925], [5.033, 3.242, 24.315], [5.18, 4.853, 20.529], [2.617, 1.626, 21.168], [6.508, 6.743, 22.93], [5.04, 10.24, 24.315], [1.257, 10.242, 22.928], [3.783, 10.238, 22.734], [1.143, 2.146, 17.623], [9.033, 6.743, 22.73], [5.007, 0.907, 20.566], [2.376, 8.493, 23.217], [2.369, 1.492, 23.218], [1.685, 0.329, 19.289], [6.043, 6.848, 19.391], [1.259, 6.743, 22.923], [4.556, 7.326, 16.639], [10.284, 3.24, 24.317], [3.377, 7.049, 19.104], [7.625, 8.492, 23.218], [0.94, 8.49, 24.74], [2.284, 8.575, 21.116], [10.128, 9.834, 20.364], [3.029, 5.008, 16.747], [10.316, 10.242, 12.732], [8.149, 3.173, 15.541], [3.543, 1.656, 16.221], [8.955, 6.615, 16.237], [4.08, 5.774, 14.548], [3.555, 2.33, 14.536], [2.141, 8.948, 12.31], [7.77, 9.319, 12.932], [2.567, 3.823, 13.9], [6.397, 8.364, 13.869], [6.739, 7.039, 14.98], [8.16, 5.794, 18.554], [6.575, 1.232, 16.615], [2.634, 5.39, 21.064], [0.94, 2.037, 12.038], [2.974, 1.008, 13.571], [5.552, 8.808, 10.433], [5.34, 1.026, 9.593]]}, "structure_after_r2SCAN": {"cell_angstrom": [10.5, 10.5, 30.0], "elements": "Si O Si O O O O O O Si O O Si O O O Si O O O Si O O O Si O O O O O Si O Si Si Si Si Si Si O O O O O Si Si O O O Si O O Si O Si Si O O Si O Si O O O O Si O O O O O Si O O Hf O O O O O O O O Hf Hf O Hf O O Hf O O O O O O O O O Hf Hf Hf Hf Hf Hf Hf O Hf O O O O O Hf Hf Hf Hf O O O Hf O O O Hf O O O Hf O O O O O Hf Hf O O O O Hf O Hf O O Ba O O O O Ba O W Ba O O W O O Ba O Ba O Ba O", "tags": "00101001100001000111111100000101000011100011011011010110011001000110111021122122111211212121211222121211122111121121221122221122221212211212122111111111111111111111", "positions_angstrom": [[4.132, 8.754, 5.958], [2.688, 8.373, 5.256], [8.62, 2.638, 14.156], [7.721, 10.191, 6.319], [7.243, 6.996, 12.402], [3.812, 10.216, 6.566], [1.936, 1.716, 6.076], [0.407, 4.329, 11.507], [2.808, 0.445, 10.835], [5.612, 3.394, 6.67], [0.353, 2.418, 8.166], [10.269, 0.332, 6.672], [8.254, 7.881, 8.493], [9.164, 2.741, 10.343], [8.756, 3.938, 7.928], [3.432, 5.638, 8.376], [9.342, 2.672, 8.759], [10.156, 2.575, 14.634], [8.206, 5.168, 10.744], [6.642, 3.112, 10.777], [8.376, 6.656, 11.369], [8.114, 1.132, 13.824], [3.431, 9.914, 18.207], [1.312, 6.284, 9.895], [0.407, 1.832, 6.628], [3.043, 1.366, 8.345], [9.001, 9.326, 8.476], [4.945, 4.82, 6.246], [0.233, 7.231, 5.577], [8.973, 1.002, 16.8], [9.237, 6.753, 6.016], [3.373, 7.879, 9.911], [8.638, 3.799, 6.301], [2.546, 6.866, 9.001], [3.883, 5.871, 6.821], [1.753, 7.31, 6.103], [0.784, 5.82, 11.355], [4.188, 5.746, 16.156], [3.973, 2.912, 10.28], [9.83, 2.774, 5.8], [2.514, 5.866, 5.926], [5.71, 3.415, 8.274], [1.408, 6.195, 14.868], [1.288, 5.647, 16.436], [7.04, 8.724, 6.1], [9.113, 9.486, 15.047], [2.07, 6.167, 12.428], [8.46, 1.379, 8.281], [5.516, 2.722, 9.729], [8.384, 3.468, 12.772], [4.424, 7.41, 6.846], [9.694, 10.077, 16.498], [5.634, 8.903, 5.296], [8.876, 10.203, 13.573], [8.107, 3.658, 11.219], [9.16, 6.843, 7.639], [8.917, 5.226, 5.588], [2.476, 5.49, 13.859], [7.963, 7.548, 10.009], [3.354, 1.25, 6.777], [6.888, 8.104, 7.621], [8.16, 3.446, 18.235], [7.098, 3.296, 6.004], [4.581, 2.198, 6.265], [8.854, 0.055, 7.431], [0.923, 6.776, 17.507], [-0.016, 4.719, 16.366], [1.863, 7.658, 7.723], [5.354, 4.864, 16.87], [9.989, 6.841, 11.704], [3.618, 1.34, 9.847], [8.114, 7.74, 5.353], [8.615, 1.444, 24.54], [6.273, 4.824, 18.646], [4.551, 8.74, 20.428], [5.806, 1.442, 24.59], [8.616, 4.947, 24.537], [9.362, 9.025, 17.635], [0.876, 3.193, 22.778], [3.371, 8.443, 24.541], [7.375, 8.504, 20.923], [0.401, 4.541, 19.279], [4.65, 8.276, 18.221], [9.91, 10.191, 24.166], [7.348, 1.167, 20.914], [1.098, 2.71, 19.535], [3.366, 1.449, 24.536], [3.092, 2.739, 18.9], [7.243, 1.444, 23.067], [6.048, 2.872, 19.382], [3.407, 6.692, 22.581], [9.819, 2.025, 20.111], [8.621, 8.445, 24.54], [7.548, 4.855, 20.826], [0.818, 10.272, 16.247], [3.363, 4.947, 24.541], [5.805, 4.942, 24.591], [3.4, 3.2, 22.581], [8.11, 6.728, 20.261], [4.66, 6.693, 24.167], [2.084, 0.726, 17.344], [1.994, 4.945, 23.065], [4.2, 2.831, 20.461], [1.134, 6.353, 19.507], [4.053, 6.534, 20.634], [6.126, 3.194, 22.777], [9.912, 6.694, 24.162], [4.778, 8.346, 12.839], [9.963, 7.22, 20.098], [6.179, 9.681, 18.429], [5.128, 2.507, 14.062], [8.652, 3.192, 22.583], [8.083, 2.913, 20.219], [2.902, 10.175, 20.346], [7.242, 4.944, 23.066], [6.157, 10.074, 20.34], [8.655, 10.192, 22.583], [0.556, 4.944, 24.588], [5.926, 9.707, 14.952], [9.534, 3.0, 16.747], [0.555, 1.442, 24.594], [5.812, 8.445, 24.592], [6.129, 10.193, 22.774], [4.655, 3.194, 24.164], [4.869, 4.759, 20.329], [2.226, 1.623, 21.042], [6.131, 6.695, 22.78], [4.663, 10.192, 24.165], [0.879, 10.194, 22.778], [3.405, 10.19, 22.584], [0.809, 2.324, 17.545], [8.655, 6.695, 22.58], [4.644, 0.861, 20.505], [1.998, 8.445, 23.067], [1.992, 1.444, 23.067], [1.353, 0.403, 19.151], [5.713, 6.792, 19.268], [0.882, 6.695, 22.772], [4.328, 7.302, 16.541], [9.906, 3.192, 24.167], [3.088, 7.033, 19.006], [7.247, 8.444, 23.068], [0.562, 8.442, 24.59], [1.894, 8.548, 20.941], [9.795, 9.878, 20.187], [2.779, 5.033, 16.688], [10.208, 10.247, 12.711], [7.87, 3.245, 15.451], [3.444, 1.836, 16.148], [8.821, 6.905, 16.264], [3.967, 5.687, 14.5], [3.458, 2.37, 14.424], [2.084, 8.968, 12.319], [7.645, 9.372, 12.88], [2.407, 3.818, 13.796], [6.29, 8.397, 13.821], [6.6, 7.094, 14.954], [7.904, 6.052, 18.43], [6.315, 1.307, 16.563], [2.314, 5.308, 20.901], [0.786, 2.041, 12.102], [2.836, 0.991, 13.563], [5.543, 8.849, 10.403], [5.291, 1.052, 9.631]]}, "run_times": ["melt and quench of 2 cells with the learned potential PET-MAD, 64 runs (164 atoms): 1,806 to 5,911 s each on 4 vCPUs (AMD EPYC, Intel Xeon).", "r²SCAN relaxation, 127 runs (164 atoms): 127 to 850 s each on 16 vCPUs (AMD EPYC, Intel Xeon).", "HSE06 single point, 4 runs (164 atoms): 457 to 719 s each on 16 vCPUs (AMD EPYC)."]}